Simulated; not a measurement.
{"formula": "BaNi4Sb2", "space_group": "R-3m", "property": "Mössbauer parameters", "of": {"nucleus": "121Sb"}, "method": {"name": "r²SCAN", "program": "dft", "known_error": "In our tests its isomer shifts missed 16 measured ones by 0.5 mm/s on average, and its quadrupole couplings missed 83 measured ones of various elements, three of them Sb's, by 10% in the median."}, "notes": ["The parameters are for atoms at rest. Velocities are for the γ ray of 37.13 keV. The coupling is eQVzz, for the ground level's tabulated quadrupole moment Q of −543 mb (Stone, IAEA, INDC(NDS)-0833, 2021).", "The isomer shift is against InSb, from the density at the nucleus by a straight line that is fitted to the measured shifts of 16 sites. In our tests that line put InSb itself at +0.47 mm/s, and not at zero. How well it ranks similar crystals hasn't been tested.", "Spin–orbit coupling is left out, which can move the gradients at and beside Sb. In our tests it moved some heavy elements' by next to nothing, and Bi's in Bi₂Se₃ by over half."], "structure": {"cell": {"a": 4.166, "c": 26.471}, "sites": [["Ba", "3a", 0, 0, 0], ["Ni", "6c", 0, 0, 0.1456], ["Ni", "6c", 0, 0, 0.4544], ["Sb", "6c", 0, 0, 0.2401]], "relaxed_in": "r²SCAN", "starting_structure": "a guess, made by putting other elements into a known structure and scaling its cell"}, "values": {"sites": {"Sb": {"isomer_shift_mm_per_s": 1.84, "quadrupole_coupling_mm_per_s": 4.2, "Vzz_1e21_V_per_m2": -9.58, "asymmetry": 0, "Vzz_axis": "along c (towards a neighbouring Ni)"}}}, "ground_state": {"method": "r²SCAN", "program": "dft", "energy_above_hull_meV_per_atom": 53, "magnetic_order": "none"}, "notes_on_the_results": {"notes": ["By Löwdin's projections, Sb's valence shell holds 1.55 s and 3.75 p electrons, of which the p orbital along the axis of Vzz holds 1.29 electrons, and the two across it 1.23 each on average. These counts move charge from anions to cations, so they compare only between sites with like neighbours, and to about 0.03 electron. In our tests an imbalance of under 0.2 electron followed the gradient poorly. In a few test crystals an s electron was worth about −19 mm/s of shift, and a p electron +1."]}, "run_times": {"this_property": ["r²SCAN single point with electric field gradients (7 atoms, 3,200 k-points): 18 s on 16 vCPUs (AMD EPYC).", "r²SCAN single point with electric field gradients (7 atoms, 1,350 k-points): 28 s on 4 vCPUs (AMD EPYC).", "r²SCAN single point (7 atoms, 722 k-points): 24 s on 4 vCPUs (AMD EPYC).", "Together these used 8.3 vCPU-minutes."]}}